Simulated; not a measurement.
{"formula": "CoPdO2", "space_group": "R-3m", "property": "relaxed structure and ground state", "method": {"name": "PBEsol", "program": "dft", "in_general": "The crystal is relaxed with density functional theory in a plane-wave PAW code, using PBEsol, a GGA functional, with spin. DFT starts from a learned potential's guess (PET-MAD or PET-OMat) where that lies near the starting structure, and from the starting structure too where the guess goes far. A few collinear magnetic orders are tried wherever a moment survives, and the relaxation keeps the starting symmetry unless such an order lowers it. All this is at 0 K, for perfectly ordered crystals, without zero-point energy, spin–orbit coupling, a Hubbard U or long-range dispersion forces."}, "structure": {"cell": {"a": 2.815, "c": 17.62}, "sites": [["Co", "3a", 0, 0, 0], ["Pd", "3b", 0, 0, 0.5], ["O", "6c", 0, 0, 0.3874]], "relaxed_in": "PBEsol", "starting_structure": "a calculated one from the Materials Project", "before_relaxation": {"space_group": "R-3m", "cell": {"a": 2.863, "c": 17.873}, "sites": [["Co", "3a", 0, 0, 0], ["Pd", "3b", 0, 0, 0.5], ["O", "6c", 0, 0, 0.3875]]}}, "values": {"volume_Å3_per_atom": 10.08, "density_g_per_cm3": 8.13, "formation_energy_eV_per_atom": -0.912, "band_gap_eV": 0.0, "magnetic_order": "none"}, "notes_on_the_results": {"notes": ["Relaxed CoPdO₂: space group R-3m, 4 atoms in the primitive cell, 10.08 Å³ per atom, 8.13 g/cm³", "Neighbours: Co has 6 O at 1.88 Å [CoO₆ octahedron, angles 83 to 97°]. Pd has 2 O at 1.98 Å (180° apart) and 6 Pd at 2.81 Å. O has 3 Co at 1.88 Å and 1 Pd at 1.98 Å. The shortest Co–Co distance is 2.81 Å and Co–Pd 3.36 Å.", "Formation energy: −0.912 eV per atom, from ferromagnetic hcp Co (space group P6_3/mmc), fcc Pd (space group Fm-3m) and O₂ molecules.", "Magnetism: no moments. No lower state came from starting with parallel or opposed spins. The first, coarse run had moments, which died in the relaxation.", "Band gap (PBEsol): none, so it is a metal. The density of states at the Fermi level, averaged over about 0.1 eV, is 0.15 per eV per atom."]}, "run_times": {"this_calculation": ["PBEsol single point, 20 runs: from 4 s (4 atoms, 400 k-points, light settings) to 13 s (8 atoms, 200 k-points, spin-polarised, light settings) on 4 vCPUs, summing to 2.5 min.", "PBEsol relaxation, 2 runs (4 atoms, 1,323 k-points, spin-polarised): 12 s (6 steps) and 13 s (5 steps) on 4 vCPUs (Intel Xeon).", "PBEsol relaxation (4 atoms, 5,776 k-points, 5 steps): 10 s on 16 vCPUs (AMD EPYC).", "PBEsol single point with band energies (4 atoms, 1,323 k-points, bands at 582 k-points): 15 s on 4 vCPUs (Intel Xeon).", "Together these used 15 vCPU-minutes."]}}